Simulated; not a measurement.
{"formula": "Ta4NbIn", "space_group": "C2/m", "property": "relaxed structure and formation energy", "method": {"name": "r²SCAN", "program": "dft", "known_error": "On alloys and other crystals with few anions or none in our tests, it missed measured formation enthalpies by 0.05 eV per atom and volumes by 1.5% on average. Its competing phases and elements may have used any of our builds. Put on one zero, their energies agreed within 0.13 meV per atom in nine of ten, but about one magnetic run in fifty ended in another state."}, "notes": ["A learned potential took the relaxation's first steps, and DFT finished it. No distortion of lower symmetry was looked for, except any that an order of spins or orbitals brings, so the crystal may be unstable against one.", "The values with spin–orbit coupling rest on a further run, with no atom moved. All the others leave it out.", "The hull is built from a list of measured and predicted phases of these elements, in the same method. Most of those were relaxed by a learned potential and then loosely by DFT, which in a few left the potential's cell as it was.", "In our tests the cohesive energies of 22 transition metals missed by 0.4 eV per atom on average, and a compound carries its elements' errors in proportion.", "The states at the Fermi level are averaged over about 0.1 eV.", "A label such as Ta1 counts that element's sites, in the structure's order.", "The formation energy is relative to bcc Ta, bcc Nb and tetragonal In.", "Our list of phases has no other structure of this formula, so none was compared."], "values": {"formation_energy_eV_per_atom": 0.019, "energy_above_hull_meV_per_atom": 63, "cohesive_energy_eV_per_atom": 6.76, "band_gap_eV": 0.0, "states_at_fermi_level_per_eV_per_atom": 0.69, "unenhanced_sommerfeld_coefficient_mJ_per_K2_per_mol_of_atoms": 1.62, "density_g_per_cm3": 13.86, "volume_Å3_per_atom": 18.6, "magnetic_order": "none", "formation_energy_with_spin_orbit_eV_per_atom": 0.012, "band_gap_with_spin_orbit_eV": 0.0, "states_at_fermi_level_with_spin_orbit_per_eV_per_atom": 0.72, "dimensions_of_bonding": 3, "is_polar": false, "nearest_neighbours_Å": {"Ta–Nb": 2.85, "Ta–Ta": 2.85, "Ta–In": 2.93}, "neighbours": {"Ta1": "9 Ta at 2.86 to 3.53 Å, 2 Nb at 2.88 Å and 3 In (2 at 2.96 and 1 at 3.30 Å)", "Ta2": "9 Ta at 2.85 to 3.53 Å, 3 Nb (2 at 2.85 and 1 at 3.35 Å) and 2 In at 2.93 Å", "Nb": "10 Ta (4 at 2.85, 4 at 2.88 and 2 at 3.35 Å), 2 In at 3.16 Å and 2 Nb at 3.53 Å", "In": "10 Ta (4 at 2.93, 4 at 2.96 and 2 at 3.30 Å) and 2 Nb at 3.16 Å"}, "shortest_distances_of_other_pairs_Å": {"In–In": 3.53}, "lowest_mixture_of_other_formulas": [{"formula": "Ta", "space_group": "P-42_1m", "share_of_atoms": 0.667, "formation_energy_eV_per_atom": -0.01, "lies_below_the_elements_reference": true, "structure_is_from": "the Materials Project"}, {"formula": "Nb2In5", "space_group": "P4/mbm", "share_of_atoms": 0.179, "formation_energy_eV_per_atom": -0.135, "structure_is_by_analogy": true}, {"formula": "Nb3In", "space_group": "P4/mmm", "share_of_atoms": 0.154, "formation_energy_eV_per_atom": -0.085, "structure_is_from": "Alexandria"}], "energy_above_that_mixture_meV_per_atom": 63}, "structure": {"cell": {"a": 10.498, "b": 3.526, "c": 6.313, "beta": 107.2}, "sites": [["Ta", "4i", 0.3288, 0, 0.6774], ["Ta", "4i", 0.3344, 0, 0.158], ["Nb", "2a", 0, 0, 0], ["In", "2c", 0, 0, 0.5]], "relaxed_in": "r²SCAN", "before_relaxation": {"source": "a calculated one from the Alexandria database", "space_group": "C2/m", "cell": {"a": 10.571, "b": 3.535, "c": 6.343, "beta": 107.25}, "sites": [["Ta", "4i", 0.3291, 0, 0.6784], ["Ta", "4i", 0.3336, 0, 0.1577], ["Nb", "2a", 0, 0, 0], ["In", "2c", 0, 0, 0.5]]}}, "notes_on_the_results": {"notes": ["No lower state came from starting with parallel or opposed spins."]}, "run_times": {"relaxation_and_ground_state": ["The learned potential PET-MAD, first guess at the structure, which DFT may not use (6 atoms): 11 s on 4 vCPUs (AMD EPYC).", "r²SCAN single point, 9 runs (6 atoms): from 11 s (288 k-points, light settings) to 35 s (288 k-points, spin-polarised, light settings) on 4 vCPUs (Intel Xeon), summing to 3.4 min.", "r²SCAN single point, 2 runs (12 atoms, 144 k-points, spin-polarised, light settings): 9 to 11 s each on 16 vCPUs.", "r²SCAN relaxation (6 atoms, 392 k-points, 6 steps): 10 s on 16 vCPUs (Intel Xeon).", "r²SCAN single point with band energies (6 atoms, 432 k-points, bands at 516 k-points): 13 s on 16 vCPUs (AMD EPYC).", "r²SCAN single point with density of states (6 atoms, 192 k-points, 1,536-point k-mesh for the density of states): 7 s on 16 vCPUs (Intel Xeon).", "r²SCAN+SOC single point with density of states (6 atoms, 192 k-points, 1,536-point k-mesh for the density of states): 21 s on 16 vCPUs (AMD EPYC).", "Together these used 33 vCPU-minutes."]}}